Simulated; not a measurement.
{"formula": "BaAlV2O8", "space_group": "P-3m1", "property": "magnetic ordering temperature, exchange couplings and magnons", "method": {"name": "r²SCAN linear response, with a classical Monte Carlo", "program": "The DFT code and UppASD 6.0.2"}, "notes": ["These values belong to the calculated collinear order, which may well not be the real one, and another order would have others.", "The spins are turned slightly, with all the electrons free to relax, and the energy is mapped on E = −Σ J e·e over pairs of unit vectors, so a positive J favours parallel spins.", "The Curie–Weiss temperature is much rougher than an ordering temperature, and can have the wrong sign where couplings compete.", "A coupling's neighbours are the number of such pairs that an atom of its first site has, on average.", "An element's sites are numbered as they come in the structure.", "The remaining notes are on the crystal's structure and ground state.", "r²SCAN can give a metal moments that are too large, or that the real one lacks, and can choose the wrong order."], "caution": "Some of these results are doubtful; see the notes after them.", "values": {"curie_temperature_K": 79, "mean_field_temperature_K": 137, "curie_weiss_temperature_K": 137, "model_keeps_the_order": true, "magnon_bandwidth_meV": 718, "spin_wave_stiffness_meV_Å2": 446, "exchange_stiffness_pJ_per_m": 0.99, "mean_spins_with_what_they_induce_μB": {"O1": 0.05, "O2": 0.15}, "chief_couplings": [{"pair": "O2–O2", "distance_Å": 2.58, "neighbours": 2, "J_meV": 3.3}, {"pair": "O2–O2", "distance_Å": 2.71, "neighbours": 2, "J_meV": 3.1}, {"pair": "O2–O2", "distance_Å": 2.83, "neighbours": 2, "J_meV": 8.6}, {"pair": "O2–O2", "distance_Å": 3.74, "neighbours": 1, "J_meV": 2.4}, {"pair": "O2–O2", "distance_Å": 3.92, "neighbours": 2, "J_meV": 2.3}, {"pair": "O2–O2", "distance_Å": 4.76, "neighbours": 4, "J_meV": -1.1}, {"pair": "O2–O2", "distance_Å": 5.41, "neighbours": 4, "J_meV": 1.0}, {"pair": "O2–O2", "distance_Å": 5.41, "neighbours": 2, "J_meV": 0.0}, {"pair": "O1–O2", "distance_Å": 2.73, "neighbours": 3, "J_meV": 1.5}, {"pair": "O1–O1", "distance_Å": 3.16, "neighbours": 3, "J_meV": 0.41}]}, "structure": {"cell": {"a": 5.41, "c": 7.103}, "sites": [["Ba", "1a", 0, 0, 0], ["Al", "1b", 0, 0, 0.5], ["V", "2d", "1/3", "2/3", 0.2674], ["O", "2d", "1/3", "2/3", 0.0333], ["O", "6i", 0.1588, 0.8412, 0.3407]], "relaxed_in": "r²SCAN", "starting_structure": "a calculated one from the Alexandria database"}, "ground_state": {"method": "r²SCAN", "program": "dft", "energy_above_hull_meV_per_atom": 92, "magnetic_order": "ferromagnetic", "kind_of_order_is_decided_in_this_method": false}, "notes_on_the_results": {"notes": ["No d or f shell in it has a moment of over 0.25 μB, so the model takes the atoms with the largest moments for its spins. Such moments needn't act as rigid spins, so its temperatures may be far off.", "An oxide or a halide without a gap is often a false metal, whose couplings can be far from the real crystal's.", "In this calculation it is a metal.", "All of one atom's couplings add up to: O1 +12.2, O2 +37.7 meV. The model fades them out between 12 and 24 Å, and each sum is of the faded ones, though the chief couplings are given whole.", "In the model this order is stable against every small turn, so no spiral, canting or other order lies lower.", "Near its ordering temperature its more weakly coupled spins have lost most of their order, which loosens the ties among the rest. So that temperature is from a second Monte Carlo, on a larger sample that is shaped for the stiffness left there. It is only an estimate, and may be the temperature at which the order spreads across one of that sample's layers. Moments this small change their size as they turn, which the model leaves out, so the temperatures may be wrong by a factor of two or more.", "The magnons are from linear spin-wave theory without anisotropy. Their stiffness is the geometric mean of three principal values that run from 200 to 670 meV Å². The higher magnons would be broadened by the electrons' spin flips. The model holds these small moments at a fixed size, so its magnons may be far off.", "The response is on a k-mesh of 486 points, with a smearing of 0.1 eV.", "A metal's distant couplings converge slowly. In our test on 142 metals of up to 16 atoms, by the force theorem, a k-mesh 1.5 times as fine, with the couplings faded out by 36 Å, changed the mean-field temperature by a median 1%. It changed those stiffnesses and magnon speeds that we would give as values by a median 3%, and one in ten by over 14%, and it reversed the order's stability against small turns in 9 of the metals.", "The remaining notes are on the crystal's structure and ground state.", "The magnetic order is undecided, since a rougher run with opposed spins, which are slight within the atomic spheres, ended near or below parallel spins and wasn't followed up.", "The ground state's Fermi level lies about 0.5 eV below a gap of about 3.4 eV, with 1 hole between them for every 12 atoms. The crystal's carriers and moments are those of holes in its anions' p bands. A functional without exact exchange spreads such holes too far, and so can a hybrid on the same symmetric structure. A real crystal would probably trap them, on single anions or in bonds between two, and not be a magnetic metal."]}, "run_times": {"this_property": ["r²SCAN single point (12 atoms, 100 k-points, spin-polarised, light settings): 9 s on 4 vCPUs (AMD EPYC).", "r²SCAN single point with exchange couplings (12 atoms, 486 k-points, spin-polarised): 6.0 min on 8 vCPUs (Intel Xeon).", "UppASD, classical Heisenberg Monte Carlo temperature scan with the model's ground state and spin waves (8 spins and 10,242 couplings per cell, supercells of some thousands of spins): 9.0 min on 2 vCPUs (AMD EPYC).", "UppASD, classical Heisenberg Monte Carlo temperature scan on a larger sample (a supercell of some tens of thousands of spins): 28 min on 4 vCPUs (AMD EPYC).", "Together these used 3.0 vCPU-hours."]}}